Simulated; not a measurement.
{"formula": "CaPd3Si2", "space_group": "Imma", "property": "optical response and colour of a metal", "method": {"name": "r²SCAN", "program": "dft", "known_error": "In our tests on 21 metals, its reflectance near 633 nm missed the measured one by 4 percentage points in the median, but by 19 to 28 in copper, TiN and AuAl₂, and in an earlier test by 38 in VN."}, "notes": ["The spectrum is that of independent particles, without local fields or spin–orbit coupling. The free electrons' damping isn't calculated, but taken as 0.1 eV. The transitions between bands are smeared by 0.1 eV, and their lifetimes, which would smooth peaks and dips, are left out.", "A reflectance is a flat surface's at normal incidence, and the colour is that of its mirror reflection in daylight. They and ε are means over polarisations. The film is free-standing and has that mean ε, and the sunlight is AM1.5G. The sphere is far smaller than the wavelength, and a value for a range is a mean over photon energy. The dip is the lowest clear local minimum from 390 to 750 nm, and its place is only rough.", "The lowest plasmon is taken as the first energy at which ε₁ rises through zero with an ε₂ under 2, or under 5 if that zero is sharp. The strongest peak of energy loss can lie far higher. Over 8 eV ε₁ often grazes zero, so the plasmon can be many eV wide, and another zero could have counted. Its energy hasn't been tested against measurement."], "values": {"unscreened_plasma_energy_of_free_electrons_eV": 3.57, "least_unscreened_plasma_energy_over_polarisations_eV": 3.26, "polarisation_of_plasmon_and_onset": "along c", "lowest_plasmon_eV": 14.47, "interband_onset_eV": null, "reflectance_percent": {"450 nm": 44, "550 nm": 44, "633 nm": 39, "650 nm": 40}, "permittivity_at_633_nm": {"ε1": 2.2, "ε2": 10}, "dip_in_reflectance": {"wavelength_nm": 620, "reflectance_percent": 39}, "interband_ε2": {"0.5 eV": 57, "0.75 eV": 38, "1 eV": 24, "1.25 eV": 24, "1.5 eV": 18, "2 eV": 10, "3 eV": 7.5, "5 eV": 7.2}, "colour_CIELAB": {"L*": 72, "a*": -5, "b*": -1, "C*": 5}, "sunlight_absorbed_by_an_opaque_piece_percent": 46, "daylight_through_a_10_nm_film_percent": 32, "width_of_hyperbolic_range_eV": 0.0, "absorption_of_a_small_sphere_in_water_um2_per_um3": {"400 to 700 nm": 21, "700 to 1350 nm": 8.3}, "mean_interband_ε2_from_800_to_2500_nm": 31}, "structure": {"cell": {"a": 7.188, "b": 9.862, "c": 5.664}, "sites": [["Ca", "4e", 0, 0.25, 0.7123], ["Pd", "4c", 0.25, 0.25, 0.25], ["Pd", "8f", 0.2977, 0, 0], ["Si", "8h", 0, 0.0785, 0.1813]], "relaxed_in": "r²SCAN", "starting_structure": "a guess, made by putting other elements into another crystal's structure, and relaxing or resizing it with learned potentials"}, "ground_state": {"method": "r²SCAN", "program": "dft", "energy_above_hull_meV_per_atom": 0, "magnetic_order": "none"}, "notes_on_the_results": {"notes": ["The free electrons' plasma energy is 3.57 eV (3.4 along a, 3.3 along b and 4.0 along c). The plasmon is given for light polarised along c, where the crystal conducts best. That polarisation's ε₁ first rises through zero at 1.85 eV, but with an ε₂ of 5.6 that is too damped to count as a plasmon. The lowest zero that is sharp, or has little loss, is the plasmon at 14.47 eV.", "Up to 8 eV, the mean ε₂ of the transitions between bands has a local peak of 16 at 2.3 eV. For light polarised along c, the ε₂ of the transitions between bands is already over 1 at 0.3 eV, the lowest energy that is looked at, so no onset is given. A clear window, in which it stays under 1 just above the plasmon, is looked for only where the plasmon lies under 5 eV.", "At 633 nm, by axis, ε is 5.6 + 15i along a, −0.95 + 8.4i along b and 1.9 + 6.7i along c. Depending on the polarisation, it reflects 45% along a, 42% along b and 31% along c, a contrast of 14 points.", "Between 0.5 and 5 eV, a small sphere of it in water absorbs with its most prominent peak at 1.80 eV, where its cross-section for each volume is 21 μm² per μm³ and ε is −1.2 + 5.5i for the polarisation that absorbs most. By 5 eV that cross-section has risen further, to 57. The sphere's plasmon needs ε₁ near −3.5 and a small ε₂.", "From 2.36 eV to 5.06 eV, ε₁ is negative for one polarisation and positive for another, and that is the widest of several such stretches. But to count as hyperbolic it has to be larger in size than ε₂ in both, and no such range is 0.05 eV wide. Within that stretch it comes nearest at 3.12 eV, where ε is −3.7 + 9.0i along a, 2.0 + 5.8i along b and 2.6 + 6.4i along c.", "The remaining notes are on the crystal's structure and ground state.", "The crystal's relaxation began in space group Imm2 with 12 atoms in the primitive cell, and ended within 0.03 Å of the higher symmetry of space group Imma."]}, "run_times": {"this_property": ["r²SCAN single point with independent-particle optics (12 atoms, 360 k-points, 175 bands, k·p interpolation between the k-points): 3.7 min on 4 vCPUs (AMD EPYC)."]}}